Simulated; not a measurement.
{"formula": "W2FeRh9", "space_group": "P4/mmm", "property": "electric field gradients and quadrupole couplings", "method": {"name": "r²SCAN", "program": "dft", "known_error": "In our tests on 74 crystals, none a known magnet or with a U, 83 quadrupole couplings lay typically 10% from the measured ones, but small ones can be far off, and in four salts with nearly degenerate d orbitals Fe's Mössbauer splittings were mostly 1.6 to 3 times too large."}, "notes": ["The gradients are for atoms at rest. Vzz is the tensor's principal value of largest size. A site's number counts its element's sites in the structure's order.", "Spin–orbit coupling is left out, which can move the gradients at and beside W. In our tests it moved some heavy elements' by next to nothing, and Bi's in Bi₂Se₃ by over half.", "The gradients are those of the magnetic state, whose order, uneven filling of the orbitals or slight distortion can give a site a gradient or an asymmetry that the structure's symmetry forbids. Where it makes a site's atoms differ, the largest is given.", "The remaining notes are on the crystal's structure and ground state.", "r²SCAN puts the magnetic metals Cr, Fe and Co too low in energy beside many of their compounds, so one that has been made can seem unstable, most of all where that element is among its competing phases.", "r²SCAN can give a metal moments that are too large, or that the real one lacks, and can choose the wrong order."], "caution": "Some of these results are doubtful; see the notes after them.", "values": {"sites": {"W": {"Vzz_1e21_V_per_m2": null}, "Fe": {"Vzz_1e21_V_per_m2": 0.95, "asymmetry": 0.52, "Vzz_axis": "along c"}, "Rh1": {"Vzz_1e21_V_per_m2": -0.57, "asymmetry": 0.52}, "Rh2": {"Vzz_1e21_V_per_m2": -1.92, "asymmetry": 0.34}, "Rh3": {"Vzz_1e21_V_per_m2": -2.2, "asymmetry": 0.03}, "Rh4": {"Vzz_1e21_V_per_m2": -2.18, "asymmetry": 0.47}}}, "structure": {"cell": {"a": 3.82, "c": 11.448}, "sites": [["W", "2g", 0, 0, 0.3271], ["Fe", "1a", 0, 0, 0], ["Rh", "1c", 0.5, 0.5, 0], ["Rh", "2e", 0, 0.5, 0.5], ["Rh", "2h", 0.5, 0.5, 0.3347], ["Rh", "4i", 0, 0.5, 0.1692]], "relaxed_in": "r²SCAN", "starting_structure": "a calculated one from the Alexandria database"}, "ground_state": {"method": "r²SCAN", "program": "dft", "energy_above_hull_meV_per_atom": 7, "magnetic_order": "antiferromagnetic"}, "notes_on_the_results": {"notes": ["In 10²¹ V/m², Vzz comes out as −0.06 (asymmetry 0.91) at W. That isn't given as a value, since it changes much with the k-points.", "By Löwdin's projections, Fe's d orbitals hold 6.36 electrons, and dxy + dx²−y² − (dxz + dyz)/2 − dz² is 0.00, with z along the axis of Vzz. These counts move charge from anions to cations, so they compare only between sites with like neighbours, and to about 0.03 electron. A positive imbalance makes Vzz more positive, but uneven p orbitals, which aren't counted, often outweigh it.", "At Rh1, Rh2, Rh3 and Rh4, a coarser mesh of k-points may change the gradient by up to a quarter, or by 0.04 × 10²¹ V/m² where it is small.", "Where the asymmetry is near 1, Vzz's sign and axis say little."]}, "run_times": {"this_property": ["r²SCAN single point with electric field gradients, 2 runs (24 atoms, spin-polarised): 80 s (320 k-points) and 2.4 min (528 k-points) on 16 vCPUs (Intel Xeon).", "r²SCAN single point (24 atoms, 400 k-points, spin-polarised): 68 s on 16 vCPUs (AMD EPYC).", "Together these used 77 vCPU-minutes."]}}